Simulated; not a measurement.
{"material": "amorphous SiO₂/largely crystalline HfO₂ with an oxide layer of 75% Sc and 25% Ta", "family": "dipole layers between amorphous silica and largely crystalline hafnia", "design": {"dopant": "Ta", "codopant": "Sc", "share": 75}, "added_cations_1e14_per_cm2": {"Sc": 5.44, "Ta": 1.81}, "method": "Learned potentials made this structure. NEP89 quenched the two films, and PET-MAD relaxed them, and then, with every mass set to 25 u, melted the middle of the stack at 5000 K, held it at 3200 K for 4.5 ps, cooled it to 1400 K in 9 ps and then to 100 K, and relaxed it. r²SCAN at 500 eV (PAW, Γ point, dipole correction) then relaxed it for up to 12 steps, towards 0.12 eV/Å. Atoms tagged 0 stayed where the potentials put them, and those tagged 2 moved as one body. The undoped stacks' and crystalline oxides' values were calculated beforehand in the DFT code, with the same PAW files. A threshold shift is the vacuum step of a blank, which is the same stack with a layer of HfO₂, less this stack's.", "check_against_measurements": "This method missed its check: for six elements, differences between mean shifts were 0.32 V off, where 0.25 was allowed and predicting no change gives 0.44. That supports a large change's direction, and not its size. The other quantities are unchecked. Measured with Sc alone, in other stacks: −0.05 V for a whole film of its oxide, with fixed charge taken out (Adachi et al., ECS Transactions 11(4), 157, 2007).", "limits": "There is no silicon channel, gate metal or fixed charge, and the layer was put at the interface by hand. The potentials have no explicit long-range electrostatics. PET-MAD's energies favour large dipoles more than r²SCAN's do, so it probably exaggerates differences between layers. The slab's free faces can set its gap. The melt's height is fixed by an assumed volume for each oxide, which the added thickness mostly repeats.", "note": "This is one small glass. Its step scatters from glass to glass by 0.6 to 1.2 V, depending on the layer, so only the mean of many is a prediction. A state's shares are as the DFT code divides it among the atoms, and another division would give other shares.", "zero_of_the_shifts": "The blank only adds HfO₂ to HfO₂, which should shift nothing, yet its vacuum step lies 0.26 ± 0.05 V from that of the stack with no layer, for an unknown cause. So the zero of these shifts is unsure by about that much, and those from the blank were mostly more negative than the measured ones. This layer's mean shift is negative from the blank and positive from the stack with no layer, so the calculation doesn't show which way it moves a threshold.", "threshold_shift_of_all_cells_V": {"mean": -0.131, "standard_error": 0.081, "cells": 126, "mean_from_the_stack_with_no_layer": 0.129}, "r2SCAN": {"vacuum_step_hafnia_less_silica_eV": -2.461, "slab_gap_eV": 3.781, "highest_filled_state_shares": {"O": 0.96, "Si": 0.03, "Hf": 0.0, "Sc": 0.01, "Ta": 0.0}, "lowest_empty_state_shares": {"O": 0.4, "Si": 0.0, "Hf": 0.55, "Sc": 0.05, "Ta": 0.0}, "threshold_shift_V": 0.67, "largest_force_left_eV_per_angstrom": 0.282, "dopants": {"Sc": {"effective_coordination_number": 4.78, "oxygen_bond_angstrom": 2.08, "share_of_its_oxygens_on_Si": 0.1, "share_of_its_oxygens_on_Hf": 0.65}, "Ta": {"effective_coordination_number": 5.08, "oxygen_bond_angstrom": 1.935, "share_of_its_oxygens_on_Si": 0.2, "share_of_its_oxygens_on_Hf": 0.4}}, "Si_O_Si_bridges": 47, "oxygens_on_one_Si": 3, "O_O_bonds": 0}, "structure_from_the_learned_potentials": {"cell_angstrom": [10.5, 10.5, 29.0], "elements": "O O Si O Si O Si O O O O Si O Si O O Si O O O O O O Si O O O O Si O O O Si Si Si O O Si O O Si O Si O O Si Si O O Si O Si Si O Si Si O O O O O O O O O O O Si O O Si Si Hf O O Hf O Hf Hf O O O O O O Hf O Hf O O O O O Hf Hf O Hf Hf O O Hf Hf O O Hf Hf Hf O O Hf O Hf O O O O O O Hf Hf O O O Hf O Hf O O O O O O O O O O O O Hf O O O Hf Hf O O Sc O O O Sc O Sc O O Ta Sc Sc O O Ta O O O O Sc", "tags": "1110001100010010101011111100111101111010010011000101000010111001101101012222221122122222112122221221112112112121112222121212112111211111211211211111111111111111111111", "positions_angstrom": [[7.334, 2.833, 10.307], [3.439, 5.614, 9.913], [0.577, 6.28, 10.87], [10.055, 2.446, 8.988], [4.059, 4.326, 6.038], [10.076, 6.903, 7.83], [3.41, 6.235, 11.415], [2.443, 9.615, 14.901], [9.13, 8.247, 5.951], [6.52, 6.773, 7.793], [8.006, 0.011, 5.883], [4.477, 8.838, 10.513], [5.602, 4.932, 5.972], [1.937, 6.441, 5.73], [1.15, 7.376, 9.789], [5.473, 0.71, 6.62], [6.294, 5.534, 12.316], [7.048, 4.171, 8.025], [7.196, 6.915, 12.201], [9.766, 10.467, 7.736], [8.914, 0.324, 10.138], [5.477, 7.882, 9.743], [3.561, 9.642, 9.437], [3.042, 0.685, 9.472], [4.886, 3.481, 9.394], [9.788, 6.911, 11.623], [3.003, 5.303, 5.192], [2.064, 6.485, 7.355], [8.962, 0.135, 11.728], [7.28, 4.063, 12.658], [2.108, 3.386, 9.411], [0.685, 7.619, 15.963], [3.913, 1.186, 6.464], [8.358, 7.686, 11.413], [6.435, 3.98, 9.554], [5.382, 9.906, 11.343], [1.84, 5.976, 11.887], [9.46, 9.825, 6.246], [6.437, 5.21, 10.597], [7.665, 1.368, 8.078], [1.809, 9.397, 5.988], [8.083, 7.821, 9.81], [6.841, 5.403, 6.97], [6.835, 9.361, 7.996], [10.493, 0.159, 12.222], [0.541, 3.372, 9.905], [6.793, 7.977, 8.852], [0.389, 10.054, 5.462], [3.007, 0.001, 5.755], [4.788, 0.815, 11.906], [3.948, 2.685, 5.746], [3.48, 4.229, 9.087], [1.074, 7.456, 8.191], [0.328, 6.162, 5.425], [9.141, 1.09, 8.752], [9.542, 6.713, 6.303], [1.223, 4.381, 16.457], [3.537, 4.511, 7.519], [3.925, 1.392, 10.651], [5.765, 2.025, 12.272], [0.105, 4.926, 10.081], [3.166, 1.264, 7.91], [1.465, 8.93, 7.55], [0.428, 2.711, 11.379], [3.593, 7.853, 11.436], [2.218, 7.992, 5.226], [8.236, 1.435, 12.394], [7.213, 2.588, 11.904], [8.254, 5.712, 6.19], [1.594, 0.708, 10.246], [6.946, 0.243, 7.126], [1.063, 1.259, 11.718], [9.816, 8.757, 23.371], [2.812, 2.259, 21.802], [8.061, 4.663, 23.797], [8.064, 0.849, 22.282], [9.81, 2.262, 21.799], [4.563, 0.849, 22.285], [4.587, 4.919, 18.527], [4.613, 3.616, 20.075], [2.812, 7.507, 21.785], [1.064, 9.901, 23.803], [9.523, 3.35, 14.842], [8.067, 9.906, 23.803], [9.814, 4.98, 21.983], [6.314, 8.758, 23.375], [6.312, 10.234, 21.993], [1.065, 6.095, 22.265], [3.351, 3.398, 17.899], [4.562, 8.346, 16.448], [4.56, 9.905, 23.808], [2.87, 0.726, 18.349], [9.819, 7.508, 21.783], [2.814, 3.513, 23.383], [6.313, 3.516, 23.378], [8.062, 2.22, 23.754], [2.984, 2.346, 19.637], [9.812, 3.514, 23.381], [9.815, 10.234, 21.987], [3.096, 6.582, 14.904], [4.454, 10.048, 17.638], [9.802, 7.732, 19.719], [4.565, 2.218, 23.759], [4.497, 6.358, 20.147], [6.274, 7.599, 19.729], [1.064, 0.848, 22.281], [9.711, 2.481, 19.663], [1.022, 6.376, 20.086], [1.064, 7.459, 23.741], [1.058, 10.317, 18.517], [1.064, 4.657, 23.799], [0.949, 5.087, 18.373], [6.815, 2.86, 15.433], [4.151, 0.426, 13.32], [6.314, 4.981, 21.977], [8.066, 7.465, 23.736], [6.309, 2.26, 21.798], [2.816, 4.978, 21.985], [2.811, 7.657, 19.599], [8.064, 6.098, 22.263], [2.452, 8.846, 17.778], [4.565, 4.662, 23.799], [1.13, 8.888, 19.958], [2.813, 8.756, 23.373], [8.123, 1.058, 20.018], [8.136, 10.253, 18.092], [1.059, 2.214, 23.756], [2.771, 6.132, 18.17], [9.826, 1.167, 17.91], [4.34, 0.792, 16.065], [6.316, 7.51, 21.784], [1.358, 1.382, 15.839], [0.955, 1.089, 20.098], [6.249, 0.641, 18.084], [7.87, 8.858, 19.528], [6.216, 6.324, 18.183], [4.567, 7.464, 23.736], [4.6, 5.571, 12.296], [6.299, 2.273, 19.683], [2.814, 10.232, 21.989], [9.789, 6.379, 18.182], [4.617, 1.118, 20.187], [4.564, 6.096, 22.264], [0.005, 2.746, 16.305], [6.293, 5.741, 14.108], [1.137, 3.563, 19.628], [7.774, 4.319, 14.718], [7.827, 8.976, 16.623], [7.954, 5.922, 16.224], [4.782, 4.984, 16.392], [7.952, 5.013, 18.383], [1.943, 1.526, 13.031], [2.998, 4.702, 15.52], [4.642, 8.778, 19.336], [9.952, 9.044, 18.083], [2.909, 1.089, 14.631], [5.193, 2.708, 16.31], [9.267, 7.552, 16.527], [6.219, 3.582, 18.084], [3.585, 2.918, 14.882], [2.52, 8.074, 15.861], [8.026, 3.588, 19.882], [8.074, 6.379, 20.123], [9.695, 3.792, 17.972], [8.388, 9.174, 12.084], [5.904, 6.602, 15.851]]}, "structure_after_r2SCAN": {"cell_angstrom": [10.5, 10.5, 29.0], "elements": "O O Si O Si O Si O O O O Si O Si O O Si O O O O O O Si O O O O Si O O O Si Si Si O O Si O O Si O Si O O Si Si O O Si O Si Si O Si Si O O O O O O O O O O O Si O O Si Si Hf O O Hf O Hf Hf O O O O O O Hf O Hf O O O O O Hf Hf O Hf Hf O O Hf Hf O O Hf Hf Hf O O Hf O Hf O O O O O O Hf Hf O O O Hf O Hf O O O O O O O O O O O O Hf O O O Hf Hf O O Sc O O O Sc O Sc O O Ta Sc Sc O O Ta O O O O Sc", "tags": "1110001100010010101011111100111101111010010011000101000010111001101101012222221122122222112122221221112112112121112222121212112111211111211211211111111111111111111111", "positions_angstrom": [[7.315, 2.788, 10.257], [3.453, 5.618, 9.901], [0.59, 6.275, 10.867], [10.055, 2.446, 8.988], [4.059, 4.326, 6.038], [10.076, 6.903, 7.83], [3.423, 6.238, 11.401], [2.491, 9.353, 14.792], [9.13, 8.247, 5.951], [6.52, 6.773, 7.793], [8.006, 0.011, 5.883], [4.483, 8.82, 10.476], [5.602, 4.932, 5.972], [1.937, 6.441, 5.73], [1.162, 7.364, 9.788], [5.473, 0.71, 6.62], [6.3, 5.485, 12.271], [7.048, 4.171, 8.025], [7.239, 6.842, 12.21], [9.766, 10.467, 7.736], [8.893, 0.301, 10.121], [5.476, 7.844, 9.736], [3.556, 9.603, 9.398], [3.014, 0.635, 9.436], [4.869, 3.45, 9.398], [9.816, 6.935, 11.623], [3.003, 5.303, 5.192], [2.064, 6.485, 7.355], [8.925, 0.097, 11.703], [7.284, 4.008, 12.576], [2.104, 3.394, 9.403], [0.684, 7.373, 15.819], [3.913, 1.186, 6.464], [8.361, 7.658, 11.409], [6.42, 3.954, 9.529], [5.423, 9.911, 11.239], [1.856, 5.971, 11.878], [9.46, 9.825, 6.246], [6.432, 5.185, 10.568], [7.665, 1.368, 8.078], [1.809, 9.397, 5.988], [8.079, 7.806, 9.814], [6.841, 5.403, 6.97], [6.835, 9.361, 7.996], [10.453, 0.128, 12.192], [0.549, 3.36, 9.913], [6.793, 7.977, 8.852], [0.389, 10.054, 5.462], [3.007, 0.001, 5.755], [4.791, 0.775, 11.854], [3.948, 2.685, 5.746], [3.478, 4.226, 9.084], [1.074, 7.456, 8.191], [0.328, 6.162, 5.425], [9.141, 1.09, 8.752], [9.542, 6.713, 6.303], [1.172, 4.094, 16.247], [3.537, 4.511, 7.519], [3.845, 1.337, 10.658], [5.709, 2.036, 12.207], [0.096, 4.908, 10.12], [3.166, 1.264, 7.91], [1.465, 8.93, 7.55], [0.491, 2.663, 11.378], [3.607, 7.859, 11.438], [2.218, 7.992, 5.226], [8.18, 1.384, 12.37], [7.18, 2.535, 11.84], [8.254, 5.712, 6.19], [1.541, 0.636, 10.156], [6.946, 0.243, 7.126], [1.058, 1.168, 11.645], [9.736, 8.22, 23.237], [2.732, 1.722, 21.668], [7.981, 4.126, 23.663], [7.985, 0.312, 22.148], [9.73, 1.725, 21.665], [4.483, 0.312, 22.151], [4.498, 4.492, 18.41], [4.549, 3.092, 19.913], [2.733, 6.97, 21.651], [0.984, 9.364, 23.669], [9.596, 3.222, 14.567], [7.987, 9.369, 23.669], [9.734, 4.443, 21.849], [6.235, 8.221, 23.241], [6.233, 9.697, 21.859], [0.986, 5.558, 22.131], [2.872, 3.283, 18.053], [4.547, 8.066, 16.389], [4.481, 9.368, 23.674], [2.71, 0.427, 18.194], [9.739, 6.971, 21.649], [2.735, 2.976, 23.249], [6.234, 2.979, 23.244], [7.982, 1.683, 23.62], [2.836, 1.918, 19.582], [9.732, 2.977, 23.247], [9.736, 9.697, 21.853], [3.113, 6.337, 14.766], [4.372, 9.756, 17.6], [9.776, 7.204, 19.581], [4.485, 1.681, 23.625], [4.438, 5.864, 20.025], [6.215, 7.141, 19.609], [0.984, 0.311, 22.147], [9.634, 1.979, 19.517], [0.994, 5.85, 19.967], [0.984, 6.922, 23.607], [0.96, 9.869, 18.398], [0.984, 4.12, 23.665], [1.05, 4.525, 18.296], [6.932, 2.607, 15.241], [4.268, 0.294, 13.293], [6.234, 4.444, 21.843], [7.987, 6.928, 23.602], [6.229, 1.723, 21.664], [2.736, 4.441, 21.851], [2.77, 7.237, 19.469], [7.985, 5.561, 22.129], [2.425, 8.523, 17.67], [4.486, 4.125, 23.665], [1.064, 8.388, 19.817], [2.734, 8.219, 23.239], [8.043, 0.541, 19.921], [8.082, 9.737, 18.018], [0.98, 1.678, 23.622], [2.73, 5.848, 18.0], [9.75, 0.654, 17.807], [4.311, 0.548, 16.053], [6.236, 6.974, 21.65], [1.294, 1.129, 15.631], [0.862, 0.562, 20.005], [6.234, 0.16, 18.001], [7.834, 8.352, 19.47], [6.153, 5.875, 18.062], [4.488, 6.927, 23.602], [4.611, 5.557, 12.275], [6.209, 1.768, 19.521], [2.734, 9.695, 21.855], [9.799, 5.906, 18.037], [4.514, 0.585, 20.014], [4.484, 5.56, 22.13], [-0.05, 2.497, 16.05], [6.303, 5.614, 14.087], [0.955, 3.061, 19.684], [7.825, 4.145, 14.583], [7.682, 8.38, 16.607], [7.939, 5.507, 16.189], [4.672, 4.603, 16.297], [7.957, 4.592, 18.234], [2.02, 1.287, 12.917], [2.934, 4.452, 15.293], [4.594, 8.314, 19.225], [9.878, 8.554, 17.975], [2.91, 0.807, 14.539], [5.269, 2.445, 16.026], [9.285, 7.12, 16.415], [6.036, 3.08, 17.909], [3.567, 2.651, 14.783], [2.523, 7.794, 15.741], [7.929, 3.072, 19.646], [8.018, 5.85, 19.973], [9.719, 3.321, 17.83], [8.354, 9.143, 12.088], [5.916, 6.363, 15.86]]}, "run_times": ["melt and quench of 2 cells with the learned potential PET-MAD, 64 runs (166 atoms): 2,144 to 5,477 s each on 4 vCPUs (AMD EPYC, Intel Xeon).", "r²SCAN relaxation, 127 runs (166 atoms): 121 to 1,001 s each on 16 vCPUs (AMD EPYC, Intel Xeon).", "HSE06 single point, 4 runs (166 atoms): 422 to 528 s each on 16 vCPUs (AMD EPYC)."]}